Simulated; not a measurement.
{"formula": "Zr6In5Ga", "space_group": "Immm", "property": "optical response and colour of a metal", "method": {"name": "r²SCAN", "program": "dft", "known_error": "In our tests on 21 metals, its reflectance near 633 nm missed the measured one by 4 percentage points in the median, but by 19 to 28 in copper, TiN and AuAl₂, and in an earlier test by 38 in VN."}, "notes": ["The spectrum is that of independent particles, without local fields or spin–orbit coupling. The free electrons' damping isn't calculated, but taken as 0.1 eV. The transitions between bands are smeared by 0.1 eV, and their lifetimes, which would smooth peaks and dips, are left out.", "A reflectance is a flat surface's at normal incidence, and the colour is that of its mirror reflection in daylight. They and ε are means over polarisations. The film is free-standing and has that mean ε, and the sunlight is AM1.5G. The sphere is far smaller than the wavelength, and a value for a range is a mean over photon energy.", "The lowest plasmon is taken as the first energy at which ε₁ rises through zero with an ε₂ under 2, or under 5 if that zero is sharp. The strongest peak of energy loss can lie far higher. Over 8 eV ε₁ often grazes zero, so the plasmon can be many eV wide, and another zero could have counted. Its energy hasn't been tested against measurement."], "values": {"unscreened_plasma_energy_of_free_electrons_eV": 4.38, "least_unscreened_plasma_energy_over_polarisations_eV": 3.5, "polarisation_of_plasmon_and_onset": "along a", "lowest_plasmon_eV": 14.5, "interband_onset_eV": null, "reflectance_percent": {"450 nm": 46, "550 nm": 46, "633 nm": 49, "650 nm": 49}, "permittivity_at_633_nm": {"ε1": 3.0, "ε2": 17}, "interband_ε2": {"0.5 eV": 35, "0.75 eV": 24, "1 eV": 18, "1.25 eV": 22, "1.5 eV": 21, "2 eV": 17, "3 eV": 16, "5 eV": 13}, "colour_CIELAB": {"L*": 74, "a*": 3, "b*": 1, "C*": 3}, "sunlight_absorbed_by_an_opaque_piece_percent": 47, "daylight_through_a_10_nm_film_percent": 28, "width_of_hyperbolic_range_eV": 0.0, "absorption_of_a_small_sphere_in_water_um2_per_um3": {"400 to 700 nm": 14, "700 to 1350 nm": 6.4}, "mean_interband_ε2_from_800_to_2500_nm": 23}, "structure": {"cell": {"a": 4.424, "b": 8.745, "c": 13.274}, "sites": [["Zr", "4g", 0, 0.2697, 0], ["Zr", "8l", 0, 0.2407, 0.3354], ["In", "2b", 0, 0.5, 0.5], ["In", "4i", 0, 0, 0.1605], ["In", "4j", 0.5, 0, 0.3272], ["Ga", "2c", 0.5, 0.5, 0]], "relaxed_in": "r²SCAN", "starting_structure": "a calculated one from the Alexandria database"}, "ground_state": {"method": "r²SCAN", "program": "dft", "energy_above_hull_meV_per_atom": 33, "magnetic_order": "none"}, "notes_on_the_results": {"notes": ["The free electrons' plasma energy is 4.38 eV (4.8 along a, 3.5 along b and 4.7 along c). The plasmon is given for light polarised along a, where the crystal conducts best. That polarisation's ε₁ first rises through zero at 1.20 eV, but with an ε₂ of 18 that is too damped to count as a plasmon. The lowest zero that is sharp, or has little loss, is the plasmon at 14.50 eV.", "For light polarised along a, the ε₂ of the transitions between bands is already over 1 at 0.3 eV, the lowest energy that is looked at, so no onset is given. A clear window, in which it stays under 1 just above the plasmon, is looked for only where the plasmon lies under 5 eV.", "The absorption of a small sphere of it in water has no strong, clear peak between 0.5 and 5 eV, but rises to 39 μm² per μm³ by 5 eV. The sphere's plasmon needs ε₁ near −3.5 and a small ε₂.", "From 3.23 eV to 5.23 eV, ε₁ is negative for one polarisation and positive for another, and that is the widest of several such stretches. But to count as hyperbolic it has to be larger in size than ε₂ in both, and no such range is 0.05 eV wide. Within that stretch it comes nearest at 4.94 eV, where ε is −3.5 + 14i along a, 2.7 + 10i along b and −3.8 + 14i along c."]}, "run_times": {"this_property": ["r²SCAN single point with independent-particle optics (12 atoms, 288 k-points, 144-point k-mesh for the optics, 180 bands, k·p interpolation between the k-points): 3.1 min on 4 vCPUs (AMD EPYC)."]}}